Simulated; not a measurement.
{"formula": "Sr3Sn5", "space_group": "Cmcm", "property": "plasma frequency and Fermi velocity", "method": {"name": "r²SCAN", "program": "The DFT code and BoltzTraP2 26.3.1", "known_error": "In our tests on 28 metals, its plasma frequencies missed the measured ones by 13% in the median and were mostly too high, most of all in the magnets Fe and FeSn, at 1.7 and 2.6 times the measured."}, "notes": ["BoltzTraP2 interpolated the bands from 1325 irreducible k-points. The sums over the Fermi surface are at 300 K, without spin–orbit coupling. The plasma frequency is Drude's, unscreened. All electrons are taken to have one mean free path λ, which isn't calculated. Correlations that make electrons heavier are left out."], "structure": {"cell": {"a": 10.739, "b": 8.663, "c": 10.928}, "sites": [["Sr", "4c", 0, 0.1513, 0.25], ["Sr", "8e", 0.2981, 0, 0], ["Sn", "4c", 0, 0.5479, 0.25], ["Sn", "8f", 0, 0.1863, 0.5541], ["Sn", "8g", 0.1976, 0.7924, 0.25]], "relaxed_in": "r²SCAN", "starting_structure": "a measured one from the Crystallography Open Database"}, "values": {"plasma_frequency_eV": 2.73, "rms_fermi_velocity_1e5_m_per_s": 4.69, "resistivity_times_mean_free_path_1e-16_ohm_m2": 32.9, "lowest_plasma_frequency_eV": 2.29, "highest_plasma_frequency_eV": 2.97, "resistivity_times_mean_free_path_along_best_axis_1e-16_ohm_m2": 28.5, "resistivity_times_mean_free_path_along_worst_axis_1e-16_ohm_m2": 46.7}, "ground_state": {"method": "r²SCAN", "program": "dft", "energy_above_hull_meV_per_atom": 22, "magnetic_order": "none"}, "notes_on_the_results": {"notes": ["The plasma frequency is 2.97 eV along c, 2.87 along b and 2.29 along a, with a root mean square of 2.73.", "The resistivity times λ is 28.5 × 10⁻¹⁶ Ω m² along b, 28.9 along c and 46.7 along a, with a harmonic mean of 32.9."]}, "run_times": {"this_property": ["r²SCAN single point with band energies, 9 runs (16 atoms, 96 k-points): from 13 s (bands at 32 k-points) to 2.0 min (bands at 1,325 k-points) on 16 vCPUs, summing to 6.4 min.", "BoltzTraP2, band interpolation and Boltzmann transport, 5 runs (16 atoms, 4 bands): from 2 s (32 irreducible k-points) to 10 s (1,325 irreducible k-points) on 4 vCPUs (AMD EPYC), summing to 19 s.", "Together these used 1.7 vCPU-hours."]}}